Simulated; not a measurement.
{"formula": "AgZnGaTe3", "space_group": "Cm", "property": "surface energy and band edges", "of": {"face": "(1 0 0)", "terminations": ["AgTe, with Ga at 2.17 Å beneath it as cut", "ZnTe, with Te at 2.06 Å beneath it as cut"]}, "method": {"name": "r²SCAN+rVV10 on a slab", "program": "dft"}, "notes": ["The cut breaks 3.7 Ag–Te (2.77 Å) and 3.7 Zn–Te (2.60 Å) bonds per nm², for the two new faces together.", "The slab's two sides differ, so its energy and stress are their means, and any pair of numbers is in the order of the terminations.", "The slab is bare and stoichiometric. A learned potential (PET-OMat) chose its cut.", "The values leave out spin–orbit coupling.", "The remaining notes are on the crystal's structure and ground state.", "r²SCAN+rVV10 puts Cu's and Ag's filled d levels too high, so such a compound's gap is typically 0.6 to 1.1 eV too narrow, and can close.", "With spin–orbit coupling a gap in r²SCAN+rVV10 is usually too narrow, so it needn't be nearer the real one than the gap without."], "caution": "Some of these results are doubtful; see the notes after them.", "values": {"mean_surface_energy_J_per_m2": null, "ionisation_energy_eV": null, "electron_affinity_eV": null}, "structure": {"cell": {"a": 14.475, "b": 4.325, "c": 6.264, "beta": 115.54}, "sites": [["Ag", "2a", 0, 0, 0], ["Zn", "2a", 0.3327, 0, 0.3272], ["Ga", "2a", 0.6645, 0, 0.6748], ["Te", "2a", 0.1719, 0, 0.4286], ["Te", "2a", 0.4971, 0, 0.7254], ["Te", "2a", 0.8269, 0, 0.0819]], "relaxed_in": "r²SCAN+rVV10", "starting_structure": "a calculated one, made by putting other elements into a structure from the Materials Project or the Crystallography Open Database and relaxing it with the learned potential PET-OMat", "slab": {"atoms": 18, "thickness_A": 19.6, "surface_cell": {"a": 4.33, "b": 6.26, "gamma": 90.0}}}, "ground_state": {"method": "r²SCAN+rVV10", "program": "dft", "energy_above_hull_meV_per_atom": 17, "magnetic_order": "none"}, "notes_on_the_results": {"notes": ["As cut, the slab seems to have an electric field inside, from a polar cut or from charge that passes between its sides, and it wasn't relaxed. Another termination of this face needn't have one. Such a field tilts a slab's levels, and makes its energy depend on its thickness. So its figures are unreliable, and none is given as a value."], "on_the_method": {"known_error": "None applies, since it gives no value."}}, "run_times": {"this_property": ["The learned potential PET-OMat, first guess at the structure, which DFT may not use (6 atoms): 8 s on 4 vCPUs (AMD EPYC).", "The learned potential PET-OMat, screening and relaxations of candidate slabs, 4 runs (at most 128 atoms): from 44 s (1 face) to 4.1 min (15 faces) on 16 vCPUs, summing to 6.6 min.", "r²SCAN+rVV10 relaxation in a fixed cell, 5 runs (cell with vacuum): from 40 s (18 atoms, 18 k-points, 5 steps) to 96 s (48 atoms, 8 k-points, 6 steps) on 16 vCPUs (AMD EPYC), summing to 5.4 min.", "r²SCAN+rVV10 single point, 7 runs: from 16 s (6 atoms, 240 k-points) to 2.2 min (30 atoms, 15 k-points, cell with vacuum) on 4 vCPUs, summing to 6.3 min.", "r²SCAN+rVV10 single point, 14 runs: from 14 s (18 atoms, 35 k-points, cell with vacuum) to 4.3 min (48 atoms, 56 k-points, cell with vacuum) on 16 vCPUs (AMD EPYC), summing to 18 min.", "r²SCAN+rVV10 single point with band energies, 2 runs (cell with vacuum): 2.2 min (48 atoms, 15 k-points, bands at 17 k-points) and 3.0 min (24 atoms, 104 k-points, bands at 32 k-points) on 16 vCPUs (AMD EPYC).", "r²SCAN+rVV10 single point with band energies, 2 runs (6 atoms, bands at 1 k-point): 15 s (100 k-points) and 17 s (135 k-points) on 4 vCPUs (AMD EPYC).", "HSE06 single point with band energies (6 atoms, 100 k-points, bands at 3 k-points): 31 s on 16 vCPUs (AMD EPYC).", "HSE06 single point, 3 runs: from 50 s (6 atoms, 100 k-points) to 14 min (30 atoms, 6 k-points, cell with vacuum) on 16 vCPUs (AMD EPYC), summing to 27 min.", "Together these used 17 vCPU-hours.", "These runs were for 5 cuts of its faces together."]}}